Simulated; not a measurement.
{"formula": "Cs3NaHg2H8", "space_group": "P-3m1", "property": "refractive index and optical absorption", "method": {"name": "r²SCAN by independent particles, moved to HSE06's gap, without excitons, local fields, phonons or spin–orbit coupling", "program": "dft", "known_error": "In our tests on 54 crystals with direct gaps over 1.2 eV, it missed the refractive index measured below the gap by 3% on average, while Abbe numbers were about a quarter too high, and absorption near the edge was often only half the measured."}, "notes": ["If p, d or f levels of Hg form a band edge, spin–orbit coupling mixes them, which can shrink the spread between polarisations.", "The onsets share the error of HSE06's gap. In our tests on 150 semiconductors to which it gave 1 to 4 eV, HSE06 missed the measured gap by 0.3 eV on average, and was up to about 1 eV too narrow in ionic ones.", "The remaining notes are on the crystal's structure and ground state.", "The gap in r²SCAN is typically 20 to 30% too narrow, by our tests."], "structure": {"cell": {"a": 6.351, "c": 8.488}, "sites": [["Cs", "1a", 0, 0, 0], ["Cs", "2d", "1/3", "2/3", 0.3169], ["Na", "1b", 0, 0, 0.5], ["Hg", "2d", "1/3", "2/3", 0.7555], ["H", "2d", "1/3", "2/3", 0.9602], ["H", "6i", 0.1807, 0.8193, 0.6658]], "relaxed_in": "r²SCAN", "starting_structure": "a calculated one from the Alexandria database"}, "values": {"refractive_index_at_long_wavelengths": 1.84, "electronic_permittivity": 3.4, "refractive_index_at_589_nm": 1.91, "refractive_index_at_589_nm_by_polarisation": {"across c": 1.91, "along c": 1.9}, "birefringence_at_long_wavelengths": 0.006, "birefringence_at_589_nm": 0.01, "abbe_number": 18, "onset_of_direct_absorption_at_1_per_μm_eV": 4.19, "onset_above_band_gap_eV": 0.23, "onset_of_direct_absorption_at_10_per_μm_eV": 4.6, "direct_absorption_at_589_nm_per_μm": 0, "efficiency_of_an_ideal_solar_cell_0.5_μm_thick_by_direct_absorption_percent": 0.0}, "ground_state": {"method": "r²SCAN", "program": "dft", "energy_above_hull_meV_per_atom": 29, "magnetic_order": "none"}, "notes_on_the_results": {"notes": ["Every transition is moved up by 0.57 eV, which makes the least direct gap 4.01 eV, as in HSE06. The band gap in HSE06 is 3.96 eV, and without phonons nothing is absorbed between the two.", "The transition across r²SCAN's least direct gap, at Γ, is allowed: its Kane energy 2|p|²/m is 1.09 eV, as a mean over polarisations (0.00 across c and 3.3 along c).", "Some polarisation reaches 1 per μm at 4.03 eV, and at 4.22 eV all of them do, a spread of 0.18 eV. By axis, it is first reached at 4.22 eV across c and 4.03 eV along c.", "Up to 11 eV, the mean ε₂, smoothed by 0.1 eV, has peaks of 6.5 at 5.4 eV, 3.0 at 7.7 eV and 1.4 at 10.1 eV."]}, "run_times": {"this_property": ["HSE06 single point with band energies (14 atoms, 18 k-points, bands at 3 k-points): 14 s on 16 vCPUs (Intel Xeon).", "r²SCAN single point with independent-particle optics (14 atoms, 72 k-points, 99 bands, k·p interpolation between the k-points): 58 s on 4 vCPUs (Intel Xeon).", "r²SCAN single point with independent-particle optics (14 atoms, 72 k-points, 1 k-point for the optics, 27 empty bands): 17 s on 4 vCPUs (Intel Xeon).", "Together these used 8.7 vCPU-minutes."]}}